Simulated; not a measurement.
{"formula": "Fr3YbF6", "space_group": "R-3m", "property": "refractive index and optical absorption", "method": {"name": "r²SCAN by independent particles, moved to HSE06's gap, without excitons, local fields, phonons or spin–orbit coupling", "program": "dft", "known_error": "We have no test on compounds of ytterbium, and in our tests on 54 other crystals with direct gaps over 1.2 eV, it missed the refractive index measured below the gap by 3% on average."}, "notes": ["Spin–orbit coupling, which is left out, splits a partly filled f shell, and may change the gap and this spectrum markedly.", "The onsets share the error of HSE06's gap. We have no test on such magnets, and in our tests on 44 magnetic insulators of 3d metals HSE06 missed the measured gap by 0.7 eV on average.", "Coordinates of k are in the reciprocal axes of the conventional cell.", "The remaining notes are on the crystal's structure and ground state.", "Nearly all the compounds of Fr from which the hull is built are copies of like elements' compounds, so a missing competing phase is likelier than usual.", "r²SCAN binds trivalent Yb too weakly, by about 0.6 eV for each Yb atom beyond its usual error, and divalent YbCl₂ by 0.4, in our tests against measurement. It also puts Yb's filled 4f levels too high, which narrows the gap of a compound of divalent Yb or closes it.", "Beside the open 4f shell of trivalent Ce, Eu or Yb, the gap in r²SCAN usually opens at the 4f levels, and was 4 to 8 times too narrow in our tests on five oxides.", "With spin–orbit coupling a gap in r²SCAN is usually too narrow, so it needn't be nearer the real one than the gap without.", "r²SCAN can choose the wrong magnetic order, or give one to a crystal that really has none."], "caution": "Some of these results are doubtful; see the notes after them.", "values": {"refractive_index_at_long_wavelengths": 1.42, "electronic_permittivity": 2.01, "refractive_index_at_589_nm": 1.42, "birefringence_at_long_wavelengths": 0.004, "birefringence_at_589_nm": 0.004, "abbe_number": 140, "onset_of_direct_absorption_at_1_per_μm_eV": 8.82, "onset_above_band_gap_eV": 2.21, "onset_of_direct_absorption_at_10_per_μm_eV": 12.5, "direct_absorption_at_589_nm_per_μm": 0, "efficiency_of_an_ideal_solar_cell_0.5_μm_thick_by_direct_absorption_percent": 0.0}, "structure": {"cell": {"a": 6.72, "c": 19.886}, "sites": [["Fr", "3a", 0, 0, 0], ["Fr", "6c", 0, 0, 0.2233], ["Yb", "3b", 0, 0, 0.5], ["F", "18h", 0.1539, 0.8461, 0.5593]], "relaxed_in": "r²SCAN", "starting_structure": "a guess, made by putting other elements into another crystal's structure, with its cell estimated from like compounds, by learned potentials and a fit to DFT's volumes"}, "ground_state": {"method": "r²SCAN", "program": "dft", "energy_above_hull_meV_per_atom": 0, "magnetic_order": "ferromagnetic", "kind_of_order_is_decided_in_this_method": false}, "notes_on_the_results": {"notes": ["The shift to HSE06's gap, of 5.39 eV, is probably set by d or f levels. It would then be false for the other transitions, and this spectrum far from the real one.", "Every transition is moved up by 5.39 eV, which makes the least direct gap 6.63 eV, as in HSE06. That is also its band gap, to within 0.02 eV.", "The transition across r²SCAN's least direct gap, at the zone-boundary point k = (0, 0, 1.5), is forbidden or nearly so: its Kane energy 2|p|²/m is under 0.01 eV. No transition at that point up to 3.0 eV higher has a mean Kane energy of 1 eV.", "Direct absorption that is under 1 per μm, but can still matter in a thick piece, begins at the least direct gap of 6.63 eV.", "Some polarisation reaches 1 per μm at 8.81 eV, and at 8.90 eV all of them do, a spread of 0.09 eV. By axis, it is first reached at 8.81 eV across c and 8.90 eV along c.", "Up to 14 eV, the mean ε₂, smoothed by 0.1 eV, has a peak of 0.15 at 10.2 eV.", "The shift exceeds the gap that it corrects, so the strength of the absorption near the edge is uncertain. Where that absorption is strong, the index is uncertain too, even at long wavelengths. In a magnet one shift for all transitions is crude, and those within an ion's own shell, which colour many such crystals, are missing. r²SCAN misplaces the f levels of Yb, so the transitions from or to them are unreliable.", "The remaining notes are on the crystal's structure and ground state.", "The crystal's relaxation moved far from the starting structure.", "The crystal's relaxation began in space group Fm-3m with 10 atoms in the primitive cell, and didn't keep that symmetry.", "The magnetic order is undecided, since the lowest states are too close to rank with confidence."]}, "run_times": {"this_property": ["HSE06 single point with band energies (10 atoms, 3×3×3 k-mesh, bands at 4 k-points, spin-polarised): 1.9 min on 32 vCPUs (AMD EPYC).", "r²SCAN single point with independent-particle optics, 2 runs (10 atoms, 200 k-points, spin-polarised): 68 s (1 k-point for the optics, 21 empty bands) and 11 min (53 empty bands, k·p interpolation between the k-points) on 4 vCPUs (AMD EPYC).", "Together these used 1.8 vCPU-hours."]}}